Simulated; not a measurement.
{"material": "amorphous Fe₃₈Co₂₇B₂₄Sc₁₁", "nominal_atomic_percent": {"B": 24.0, "Co": 27.0, "Fe": 38.0, "Sc": 11.0}, "how_its_cells_were_made": "The learned potential PET-OMat-S 1.0 cooled 4 melts of about 100 atoms (starting temperature 2600 to 3300 K) at 72 to 89 K/ps, with its pressure corrected to DFT's, to 45% of their starting temperature, and then to 300 K in a few ps. VASP, in r²SCAN at one k-point, with collinear spin from a ferromagnetic start, then relaxed each glass's atoms and volume at 0 K. So fast a quench leaves more disorder than a real glass has, and the composition may really crystallise or unmix.", "cell": "Number 2 of 4. One cell's values scatter about the glass's.", "atoms_in_the_cell": {"B": 24, "Co": 27, "Fe": 38, "Sc": 11}, "structure": {"method": "A learned potential's quench, relaxed in r²SCAN by VASP.", "cubic_cell_side_angstrom": 10.356, "positions_angstrom": {"B": [[6.04, 9.35, 9.75], [6.13, 3.09, 1.0], [0.13, 8.32, 9.39], [4.34, 1.42, 8.69], [6.26, 5.78, 6.05], [5.98, 6.15, 2.02], [7.25, 3.37, 8.94], [1.32, 4.19, 4.66], [8.19, 4.73, 8.22], [9.23, 6.42, 7.02], [1.11, 3.74, 8.83], [6.55, 2.41, 4.25], [4.17, 4.52, 8.47], [8.92, 8.96, 1.88], [7.83, 10.25, 6.98], [4.12, 4.18, 2.92], [2.74, 7.15, 7.01], [1.09, 1.6, 6.23], [3.75, 2.3, 5.59], [9.68, 9.9, 3.18], [3.23, 6.85, 5.25], [2.16, 2.34, 1.05], [4.88, 9.26, 4.48], [9.95, 7.6, 5.86]], "Co": [[4.62, 2.91, 7.25], [10.17, 3.14, 5.65], [7.11, 6.13, 3.97], [6.36, 0.96, 8.41], [2.62, 8.3, 8.67], [2.03, 2.26, 4.61], [8.71, 0.59, 1.61], [9.06, 5.45, 2.59], [6.04, 7.36, 0.19], [3.78, 8.81, 6.41], [9.6, 7.75, 3.57], [5.51, 7.97, 2.76], [4.39, 9.76, 8.65], [7.85, 7.39, 5.77], [9.3, 9.39, 5.32], [8.05, 4.99, 6.2], [9.55, 0.85, 6.59], [5.78, 3.89, 5.38], [6.13, 4.71, 7.91], [4.53, 2.32, 3.77], [1.42, 7.95, 5.11], [1.63, 7.07, 10.28], [6.8, 9.59, 1.22], [9.49, 6.32, 9.16], [0.23, 9.52, 0.78], [3.42, 8.21, 3.76], [7.49, 2.04, 0.02]], "Fe": [[5.53, 7.65, 5.55], [4.96, 0.07, 2.81], [9.29, 3.41, 9.29], [0.58, 1.96, 8.1], [2.97, 1.08, 7.18], [4.65, 7.03, 8.56], [2.21, 3.44, 6.9], [10.25, 4.62, 7.46], [0.32, 2.06, 0.12], [0.63, 0.45, 4.53], [9.01, 8.49, 7.66], [2.28, 3.48, 2.68], [1.64, 5.68, 6.02], [8.72, 1.46, 4.0], [7.26, 6.71, 8.05], [2.91, 2.99, 9.44], [2.76, 0.71, 2.4], [4.17, 2.59, 1.41], [0.49, 1.37, 2.35], [6.1, 4.14, 2.68], [10.0, 7.2, 1.13], [8.7, 3.01, 1.71], [4.2, 5.59, 6.64], [6.5, 8.91, 7.79], [3.37, 4.31, 4.85], [0.74, 7.12, 7.69], [9.89, 5.63, 4.86], [7.71, 7.34, 1.98], [8.08, 3.81, 4.12], [1.29, 9.03, 2.82], [5.16, 0.77, 0.31], [5.35, 3.05, 9.49], [8.24, 8.22, 10.07], [3.05, 0.08, 4.74], [0.01, 3.61, 3.26], [4.73, 5.99, 3.87], [2.32, 5.5, 8.6], [6.68, 1.65, 2.41]], "Sc": [[1.76, 6.19, 3.09], [1.1, 9.6, 7.06], [7.73, 2.54, 6.72], [7.31, 9.33, 3.9], [4.17, 5.24, 0.57], [7.5, 5.18, 0.26], [0.68, 4.66, 0.67], [3.81, 8.5, 0.93], [2.27, 0.38, 9.91], [5.53, 0.66, 5.93], [8.96, 0.35, 9.19]]}}, "density": {"method": "The volume that VASP's r²SCAN gave after the learned potential's quench.", "known_error": "Against 31 measured amorphous metals it was 3% high on average, and its root-mean-square error in a change was 9%.", "g_per_cm3": 6.68}}